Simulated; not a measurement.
{"fragment": "Ni(tmeda)(C2H5)Cl", "formula": "NiC8H21N2Cl", "abbreviations": {"tmeda": "tetramethylethylenediamine, C6H16N2"}, "face": "Ni₂Al₃(10-11)", "about": "Part of a network of reactions for the thermal atomic layer deposition of Ni2Al3 on itself. The slab was cut from the crystal at rev-vdW-DF2's lattice (a = 4.023, c = 4.895 Å), and is 8.5 Å thick, with its lowest 56% of atoms held and Al outermost. In rev-vdW-DF2 it had the lowest surface energy of 27 endings of 9 low-index faces that aren't polar, each in its smallest cell, at chemical potentials midway between those of the film's equilibria with its two neighbouring solids. In rev-vdW-DF2's tests of this slab with Cl, CO and an adatom, a finer k-mesh than the energies' moved an energy of adsorption by up to 0.01 eV (0.9%), a wider cell (where the site was the same) by 0.01 eV (0.9%), and more held layers by 0.04 eV (2.9%), where the percentages are of those energies' mean size.", "method": "Plane-wave PAW DFT. rev-vdW-DF2 made the structures and vibrations, from starts that learned potentials proposed, and r²SCAN+rVV10, optB88-vdW and RPBE are single points on those structures. optB88-vdW is close kin to rev-vdW-DF2, so their agreement shows little, and RPBE has no dispersion, so it binds large fragments too weakly. A star marks what is adsorbed. Each fragment is alone in its cell on a clean face, where a film that grows is crowded and rough. Energies are electronic, with no zero-point energy unless they say so. The slab is Al96Ni48, with its lowest 80 atoms held, in a cell of 1.93 nm² by 30 Å, with a dipole correction. Its k-mesh is 2×2 shifted for structures and 3×3 for energies, which are extrapolated from a Gaussian smearing of 0.2 eV. Each energy had a search for lower electronic states. rev-vdW-DF2's also tested for a magnet, and the other methods have spin only where it found one. Free molecules and solids were relaxed in rev-vdW-DF2 too, in cells and meshes of their own, and each method has one cutoff for them and the slab. Atoms count as bonded within 1.22 times the sum of their covalent radii plus 0.1 Å, and hollows of different stacking aren't told apart. Wavenumbers are with the slab held still, so by the reduced mass the stretch of a bond to one of its atoms is too low, by up to about half where that atom is much the lighter.", "search": "The learned potential PET-MAD relaxed 112 starts, which were made by docking it at random sites. It then tried 96 changes to the lowest. Another learned potential relaxed 144 more starts. DFT relaxed 4 of the proposed structures.", "known_errors": ["Against 9 binding energies of H, O and small molecules on Ru, Rh and Ir, derived from measurements, the mean absolute error was 0.33 eV (29% of the mean size) in rev-vdW-DF2, 0.49 (43%) in r²SCAN+rVV10, 0.33 (29%) in optB88-vdW and 0.29 (25%) in RPBE. In rev-vdW-DF2, all of them were too strong. RPBE's error is mostly that of NH₃ and two alkanes, which it binds too weakly or not at all. In rev-vdW-DF2, 7 differences between them of over 0.2 eV (0.61 on average) were 25% off, and 100% had the right sign. So rev-vdW-DF2 missed our pass mark (0.2 eV and 25%, with differences under 50% off and 85% right in sign). Trends between faces are barely tested. No measured case had a halogen, a precursor or a large ligand, or was on Mo or a compound.", "In all 26 whole reactions that were checked against tabulated enthalpies (of metal halides, carbonyls and RuO₄), all four methods put the way from the gaseous precursor to the film too far uphill, by a mean 1.6 to 1.9 eV a molecule (47% to 57% of the mean size). Their spread doesn't show this error, and how it's shared among the steps is unknown.", "A random 75 early fragments were searched again, about three times as hard and from another seed. In rev-vdW-DF2 that found a state over 0.1 eV lower (3% of a mean formation energy) in 6 of them, by at most 0.8 eV. The larger ones among them had had about 50 to 65 starts on PET-MAD, where later ones have 112."], "first_starts_that_became_something_else_on_PET-MAD": {"Ni(tmeda)Cl* + C2H5*": 28, "Ni(tmeda)* + C2H5* + Cl*": 16, "Ni(C2H5)Cl* + tmeda*": 12, "Ni(tmeda)(C2H5)* + Cl*": 7}, "formation_energy_eV": {"reaction": "Ni(solid) + 8 CH4(g) + 2 NH3(g) + HCl(g) → Ni(tmeda)(C2H5)Cl* + 9 H2(g)", "rev-vdW-DF2": 3.83, "r²SCAN+rVV10": 4.47, "optB88-vdW": 3.5, "RPBE": 7.21, "range": "3.71 eV, 78% of their mean size (0.97 eV without RPBE)", "signs": "agree"}, "in_rev-vdW-DF2": {"bonded": "Ni to 4 Al; C to 1 Al; Cl to 1 Al", "bonds_to_the_slab_Å": {"Ni1–Al(s)": [2.38, 2.41, 2.45, 2.51], "C2–Al(s)": [2.09], "Cl33–Al(s)": [2.29]}, "own_bonds_Å": {"C2–C5": 1.53, "C9–N13": 1.46, "N13–C14": 1.46, "N13–C18": 1.46, "C18–C21": 1.53, "C21–N24": 1.51, "N24–C25": 1.48, "N24–C29": 1.48, "Ni1–Cl33": 2.49}, "bader_charge_e": -2.55, "bader_charges_e": {"Ni1": -1.12, "C2": -0.58, "C5": 0.01, "C9": 0.33, "N13": -0.95, "C14": 0.34, "C18": 0.35, "C21": 0.27, "N24": -0.92, "C25": 0.3, "C29": 0.3, "Cl33": -0.78}, "work_function_eV": {"clean": 3.88, "with_it": 3.34}, "largest_move_of_a_slab_atom_Å": 0.28, "poses_and_their_eV_above_it_on_the_structures_mesh": [["Ni to 4 Al; C to 1 Al; Cl to 1 Al", 0.0], ["Ni to 2 Al; Cl to 1 Al", 0.89]], "structure_Å": "Ni1 0.00 0.00 1.63; C2 1.37 1.87 2.32; H3 0.94 2.86 2.55; H4 0.81 1.21 3.02; C5 2.84 1.81 2.75; H6 3.33 0.88 2.42; H7 2.95 1.87 3.85; H8 3.42 2.65 2.34; C9 -0.19 2.24 5.45; H10 0.26 3.20 5.14; H11 -0.70 2.40 6.43; H12 -0.95 1.98 4.70; N13 0.84 1.22 5.53; C14 1.87 1.61 6.49; H15 2.29 2.58 6.20; H16 2.68 0.87 6.50; H17 1.47 1.70 7.53; C18 0.29 -0.09 5.87; H19 1.13 -0.73 6.20; H20 -0.41 -0.02 6.73; C21 -0.48 -0.81 4.76; H22 -1.33 -0.20 4.41; H23 -0.90 -1.70 5.25; N24 0.28 -1.27 3.54; C25 1.73 -1.41 3.80; H26 1.92 -2.15 4.60; H27 2.16 -0.45 4.08; H28 2.21 -1.77 2.88; C29 -0.25 -2.60 3.19; H30 0.26 -2.98 2.30; H31 -1.32 -2.53 2.98; H32 -0.09 -3.31 4.03; Cl33 -2.05 1.19 2.40; Al(s) -1.07 -1.44 0.02; Al(s) 1.06 1.73 0.26; Al(s) -1.63 1.21 0.15; Al(s) 1.53 -0.91 0.05"}, "doubts": ["Some of these results are doubtful; see the notes after them."], "notes_on_the_results": {"doubts": ["It has a pose 0.84 eV lower in rev-vdW-DF2 that counts as broken, though its Ni–C distance is only 2.53 Å, so its energy depends on where a bond is taken to end.", "In DFT 2 of its 4 starts didn't stay whole, and the lowest of those became Ni(tmeda)Cl* + C2H5*, so this minimum may be a high and short-lived one, whose energy is no guide to how strongly the face binds it."]}, "run_times": ["a search for a fragment's poses with the learned potential PET-MAD (177 atoms): 2,753 s on 16 vCPUs (Intel Xeon).", "relaxations with a learned potential, and not DFT (177 atoms): 51 s on one shared H100.", "rev-vdW-DF2 relaxation of a slab, 5 runs (144 to 177 atoms): 128 to 3,039 s each on 16 vCPUs (Intel Xeon).", "a run of the DFT code that needed more memory, 2 runs (144 to 177 atoms): 427 to 572 s each on 16 vCPUs (Intel Xeon).", "rev-vdW-DF2 single point on a slab, with a search for lower electronic states, 2 runs (144 to 177 atoms): 303 to 515 s each on 32 vCPUs (AMD EPYC).", "r²SCAN+rVV10 single point on a slab, with a search for lower electronic states, 2 runs (144 to 177 atoms): 341 to 364 s each on 16 vCPUs (AMD EPYC, Intel Xeon).", "optB88-vdW single point on a slab, with a search for lower electronic states, 2 runs (144 to 177 atoms): 301 to 316 s each on 16 vCPUs (Intel Xeon).", "RPBE single point on a slab, with a search for lower electronic states, 2 runs (144 to 177 atoms): 89 to 268 s each on 16 vCPUs (AMD EPYC, Intel Xeon).", "rev-vdW-DF2 single point on a slab, with a search for lower electronic states (144 atoms): 91 s on 16 vCPUs (Intel Xeon).", "rev-vdW-DF2 force constants of an adsorbate by finite differences in the DFT code, 6 runs (177 atoms): 1,441 to 6,016 s each on 16 vCPUs (AMD EPYC, Intel Xeon)."]}